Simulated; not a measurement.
{"formula": "BaTiF5", "space_group": "C2/c", "property": "lattice thermal conductivity", "of": {"temperature_K": 300}, "method": {"name": "the phonons' Boltzmann equation by relaxation times, with three-phonon and isotope scattering but none by spins, and wave-like tunnelling between branches, on forces from r²SCAN+U", "program": "The DFT code and phono3py 4.13, with our own scripts for the force constants", "known_error": "In our tests near 300 K, some in PBEsol, crystals that were too anharmonic for this method or had imaginary modes came out at 0.3 to 4 times the measured value."}, "notes": ["The crystal is taken as perfectly ordered, and any mixing of its elements on one kind of site, as in a solid solution, would usually lower the conductivity, and greatly if their masses differ widely.", "The forces are those of the antiferromagnetic state that was calculated, at 0 K. Heat that the spins carry is left out, and so is their scattering of phonons. That scattering would lower the lattice's part, above all where the spins are disordered. In our test at 300 K, MnF₂, MnO and MnTe, and NiO and Fe₂O₃ with a U, came out at 0.7 to 1.4 times their measured conductivities, but Cr₂O₃ at 3.4 times.", "An element's sites are numbered in the order in which the structure lists them.", "Wavevectors q are in the reciprocal axes of the conventional cell.", "The remaining notes are on the crystal's structure and ground state.", "In our tests on five chlorides and bromides, the gap in r²SCAN with a U was up to 1.5 eV too narrow. We have tested no fluoride, whose gap may be several eV too narrow.", "r²SCAN+U can choose the wrong magnetic order, or give one to a crystal that really has none.", "A U can give moments to a compound with one d electron that really has none, as it does the metal SrVO₃, and VO₂, whose ions really pair."], "caution": "Some of these results are doubtful; see the notes after them.", "values": {"conductivity_W_per_m_K": null}, "structure": {"cell": {"a": 9.796, "b": 7.132, "c": 8.162, "beta": 114.16}, "sites": [["Ba", "4e", 0, 0.4523, 0.25], ["Ti", "4a", 0, 0, 0], ["F", "4e", 0, 0.0615, 0.25], ["F", "8f", 0.0108, 0.2799, 0.9718], ["F", "8f", 0.2113, 0.017, 0.6058]], "relaxed_in": "r²SCAN+U (U = 1.4 eV on Ti)", "starting_structure": "a calculated one from the Alexandria database"}, "ground_state": {"method": "r²SCAN+U", "program": "dft", "energy_above_hull_meV_per_atom": 37, "magnetic_order": "antiferromagnetic"}, "notes_on_the_results": {"notes": ["The conductivity isn't settled, since the fitted force constants give imaginary phonons, among them one of 9i cm⁻¹ at q = (2/3, 0, −1/3) (in the Brillouin zone of C2/c), with 53% of its kinetic energy on F (34% on F3 and 11% on F1), 35% on Ba and 11% on Ti, which may be the fit's error or a real instability.", "With the imaginary modes simply left out, phono3py gives 1.1 W/(m K) at 300 K, as a mean over directions, with principal values from 0.73 to 1.6. That is by relaxation times and tunnelling, and without four-phonon scattering. It may be far off, and counts as no value. In our test in DFT, five real crystals with modes of up to 110i cm⁻¹ came out at 0.3 to 1.9 times their measured conductivities.", "In its harmonic spectrum, by frozen waves, a mode at Γ or on the zone's boundary is too soft, beside the calculation's noise, to be sure of its frequency or that it's real.", "The remaining notes are on the crystal's structure and ground state.", "The crystal lies 37 meV per atom above another structure of this formula, one from our own calculations in space group P2_12_12_1."]}, "run_times": {"this_property": ["Drawing of randomly displaced supercells: 2 s on 4 vCPUs (Intel Xeon).", "r²SCAN+U single point, 98 runs (spin-polarised): from 12 s (42 atoms, 4 k-points) to 69 s (56 atoms, 2×2×2 k-mesh) on 16 vCPUs (AMD EPYC), summing to 44 min.", "r²SCAN+U single point, 6 runs (56 atoms, 2 k-points, spin-polarised): 58 to 64 s each on 4 vCPUs (AMD EPYC), summing to 6.1 min.", "PBEsol+U single point, 4 runs (14 atoms, spin-polarised): from 10 s (18 k-points, light settings) to 15 s (45 k-points) on 4 vCPUs (AMD EPYC), summing to 48 s.", "PBEsol+U single point (14 atoms, 144 k-points, spin-polarised): 15 s on 16 vCPUs (AMD EPYC).", "PBEsol+U search for the lowest filling of the orbitals, 2 runs (14 atoms, 12 k-points, spin-polarised, light settings): 13 to 38 s each on 4 vCPUs (AMD EPYC).", "PBEsol+U relaxation (14 atoms, 45 k-points, spin-polarised, 5 steps): 11 s on 16 vCPUs (AMD EPYC).", "PBEsol+U single point with band energies, 2 runs (14 atoms, 144 k-points, spin-polarised): 23 s (bands at 98 k-points) and 27 s (bands at 179 k-points) on 16 vCPUs (AMD EPYC).", "PBEsol+U DFPT permittivity and Born charges with their ground state (14 atoms, 45 k-points, further k-points of its own for the field's response, spin-polarised): 67 s on 16 vCPUs (AMD EPYC).", "phono3py, harmonic phonons, after a fit of force constants to given forces (14 atoms, 630 q-points): 86 s on 16 vCPUs (AMD EPYC).", "phono3py, phonon Boltzmann transport by relaxation times with three-phonon scattering, after a fit of force constants to given forces (14 atoms, 630 q-points): 6.5 min on 16 vCPUs (AMD EPYC).", "Together these used 15 vCPU-hours."]}}